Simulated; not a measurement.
{"formula": "KCuUSe3", "space_group": "Cmcm", "property": "a calculation that gave no result", "of": {"calculation": "harmonic phonons", "settings": {"functional": "r2SCAN"}}, "method": {"name": "harmonic phonons, for the crystal as relaxed in r²SCAN+rVV10", "program": "dft"}, "notes": ["The remaining notes are on the crystal's structure and ground state.", "A partly filled 5f shell has several states in r²SCAN, and a calculation can end in one that is up to 0.1 eV per atom above the lowest, with another gap and another ranking of the magnetic orders.", "The ground state's moments on uranium are the spins alone, without the orbital moments that spin–orbit coupling brings. The real moments on uranium, and their order, may be quite different, or they may vanish.", "r²SCAN puts the filled 5f levels of uranium too high and the empty ones too low, so the real gap may be much wider than r²SCAN's.", "r²SCAN+rVV10 can choose the wrong magnetic order, or give one to a crystal that really has none."], "caution": "The crystal's structure or ground state is in some doubt; see the notes after the results.", "structure": {"cell": {"a": 4.09, "b": 14.267, "c": 10.7}, "sites": [["K", "4c", 0, 0.2547, 0.25], ["Cu", "4c", 0, 0.534, 0.25], ["U", "4a", 0, 0, 0], ["Se", "4c", 0, 0.9345, 0.25], ["Se", "8f", 0, 0.3694, 0.5645]], "relaxed_in": "r²SCAN+rVV10", "starting_structure": "a calculated one from the Materials Project"}, "ground_state": {"method": "r²SCAN+rVV10", "program": "dft", "energy_above_hull_meV_per_atom": 0, "magnetic_order": "ferromagnetic", "kind_of_order_is_decided_in_this_method": false}, "notes_on_the_results": {"notes": ["It was stopped before it finished.", "The remaining notes are on the crystal's structure and ground state.", "The magnetic order is undecided, since the lowest states are too close to rank with confidence."]}, "run_times": {"this_calculation": ["r²SCAN+rVV10 single point, 41 runs (spin-polarised): from 16 min (12 atoms, 192 k-points) to 82 min (24 atoms, 96 k-points) on 32 vCPUs, summing to 26 h.", "r²SCAN+rVV10 single point, 2 runs (spin-polarised): 7.4 min (12 atoms, 192 k-points) and 35 min (24 atoms, 96 k-points) on 16 vCPUs (AMD EPYC).", "r²SCAN+rVV10 single point, with its SCF unconverged, 71 runs (24 atoms, 96 k-points, spin-polarised): 23 min to 1.9 h each on 16 vCPUs (AMD EPYC), summing to 68 h.", "PBEsol+U single point, with its SCF unconverged (12 atoms, 48 k-points, spin-polarised): 2.1 min on 4 vCPUs (AMD EPYC).", "PBEsol+U single point (12 atoms, 48 k-points, spin-polarised): 1.8 min on 16 vCPUs (AMD EPYC).", "PBEsol+U single point, 4 runs (12 atoms, spin-polarised): from 16 s (24 k-points, light settings) to 2.0 min (144 k-points) on 4 vCPUs (AMD EPYC), summing to 3.3 min.", "PBEsol+U search for the lowest filling of the orbitals, 2 runs (12 atoms, 10 k-points, spin-polarised, light settings): 18 s to 4.0 min each on 4 vCPUs (AMD EPYC).", "PBEsol+U relaxation (12 atoms, 48 k-points, spin-polarised, 6 steps): 4.1 min on 4 vCPUs (AMD EPYC).", "PBEsol+U single point with band energies (12 atoms, 144 k-points, bands at 53 k-points, spin-polarised): 32 s on 16 vCPUs (AMD EPYC).", "PBEsol+U single point with band energies, 2 runs (12 atoms, 144 k-points, spin-polarised): 68 s (bands at 11 k-points) and 75 s (bands at 15 k-points) on 4 vCPUs (AMD EPYC).", "PBEsol+U DFPT permittivity and Born charges with their ground state (12 atoms, 96 k-points, 720-point k-mesh for the field's response in a reduced basis, spin-polarised): 9.8 min on 32 vCPUs (Intel Xeon).", "Together these used 1942 vCPU-hours."]}}